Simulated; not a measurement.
{"formula": "Li8Mn2Pa2O11", "space_group": "P1", "property": "effective masses", "method": {"name": "r²SCAN+U without spin–orbit coupling or phonons, as the bare bands' conductivity masses, averaged over each edge's carriers at 300 K", "program": "The DFT code and BoltzTraP2 26.3.1"}, "notes": ["A carrier's mass is the harmonic mean over directions.", "The distance to the next band is the least at one k-point, among the states within 0.1 eV of the edge.", "A density-of-states mass is that of one band with both spins which would hold as many carriers.", "The moments are held in their order, which a real crystal may have lost at 300 K. Another order, even of nearly the same energy, can halve or double a heavy mass.", "Values are capped at 50 mₑ. A heavier mass is only rough, and the interpolation's noise can make it far too light.", "These masses can depend strongly on the U, and with the same U two codes differed by a quarter in one of our tests. Real carriers in such a crystal may hop as small polarons, which are left out.", "In reality an actinide's 5f bands are much changed by spin–orbit coupling and by correlation, which are left out, so the figures for any edge that is made of them are only a rough guide.", "Coordinates of k are in the reciprocal axes of the conventional cell.", "The remaining notes are on the crystal's structure and ground state.", "Few compounds of Pa have been made, so a missing competing phase is likelier than usual.", "In our tests on oxides of divalent Mn or Ni, the gap in r²SCAN with a U was mostly too narrow, by up to 1.8 eV.", "r²SCAN+U can choose the wrong magnetic order, or give one to a crystal that really has none."], "caution": "Some of these results are doubtful; see the notes after them.", "structure": {"cell": {"a": 5.168, "b": 5.59, "c": 9.254, "alpha": 94.81, "beta": 104.02, "gamma": 97.01}, "sites": [["Li", "1a", 0, 0, 0], ["Li", "1a", -0.0286, 0.4544, 0.5284], ["Li", "1a", 0.4223, 0.6643, 0.4683], ["Li", "1a", 0.4808, 0.8353, 0.046], ["Li", "1a", 0.4813, 0.2487, 0.9118], ["Li", "1a", 0.4943, 0.1492, 0.2744], ["Li", "1a", 0.4879, 0.6653, 0.7848], ["Li", "1a", 0.5166, 0.2915, 0.5939], ["Mn", "1a", -0.0171, 0.4914, 0.8334], ["Mn", "1a", 0.0092, 0.0309, 0.3265], ["Pa", "1a", 0.0055, 0.504, 0.1722], ["Pa", "1a", 0.9715, 0.974, 0.6577], ["O", "1a", 0.0892, 0.7693, 0.4668], ["O", "1a", 0.2059, 0.3531, 0.0284], ["O", "1a", 0.2227, 0.8511, 0.8544], ["O", "1a", 0.2232, 0.3369, 0.698], ["O", "1a", 0.2425, 0.8495, 0.1901], ["O", "1a", 0.2642, 0.3555, 0.3544], ["O", "1a", 0.7089, 0.6242, 0.6374], ["O", "1a", 0.7478, 0.1316, 0.467], ["O", "1a", 0.7337, 0.133, 0.7834], ["O", "1a", 0.7359, 0.6156, 0.9822], ["O", "1a", 0.7551, 0.1463, 0.1417]], "relaxed_in": "r²SCAN+U (U = 1.7 eV on Mn)", "starting_structure": "a calculated one from the Open Quantum Materials Database"}, "values": {"electron_mass_mₑ": 4.5, "electron_masses_by_direction_mₑ": {"at 16° from the normal to the bc plane": 2.6, "at 14° from b": 4.7, "at 9° from the normal to the ab plane": 16}, "electron_density_of_states_mass_mₑ": 2.4, "effective_density_of_conduction_states_at_300_K_per_cm3": 9.4e+19, "conduction_bottom_at": "Γ", "distance_to_the_next_conduction_band_of_its_spin_eV": 0.37, "distance_to_the_conduction_bottom_of_the_other_spin_eV": 0.14, "hole_mass_mₑ": 6.8, "hole_masses_by_direction_mₑ": {"along [110]": 2.8, "at 6° from [1−10]": 15, "normal to the ab plane": "over 50"}, "hole_density_of_states_mass_mₑ": 4.5, "effective_density_of_valence_states_at_300_K_per_cm3": 2.4e+20, "valence_top_at": "zone-boundary point k = (0, 0.5, −0.5)", "distance_to_the_next_valence_band_of_its_spin_eV": 0.11, "distance_to_the_valence_top_of_the_other_spin_eV": 0.23}, "ground_state": {"method": "r²SCAN+U", "program": "dft", "energy_above_hull_meV_per_atom": 68, "magnetic_order": "ferrimagnetic"}, "notes_on_the_results": {"notes": ["Holes, whose edge lies at the zone-boundary point k = (0, 0.5, −0.5): 2.77 mₑ along [110], 14.7 at 6° from [1−10] and 76 normal to the ab plane, with a harmonic mean of 6.79. Their density-of-states mass, that of one band with both spins which would hold as many carriers as all their valleys do, is 4.48 mₑ. At the edge's own wavevector, the next band of its spin lies 0.28 eV lower. Among the states within 0.1 eV of the edge, that vertical distance falls to about 0.11 eV. The other spin's edge lies about 0.23 eV lower."], "on_the_method": {"known_error": "We have no test on magnets or on bands as narrow as its electrons' and holes', whose masses depend strongly on the functional and the U, and whose real carriers often hop as small polarons."}}, "run_times": {"this_property": ["r²SCAN+U single point with band energies, 4 runs (23 atoms, 160 k-points, spin-polarised): from 2.8 min to 7.7 min (both of those: bands at 320 k-points) on 16 vCPUs, summing to 18 min.", "BoltzTraP2, band interpolation and Boltzmann transport (23 atoms, 7 bands, 378 irreducible k-points): 6 s on 4 vCPUs (AMD EPYC).", "Together these used 4.7 vCPU-hours."]}}